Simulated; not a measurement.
{"formula": "BaMoO4", "space_group": "I4_1/a", "property": "the elastic constants, and the bulk, shear and Young's moduli", "method": {"name": "small strains, starting from the crystal as relaxed in RPBE", "program": "our DFT code", "run_in": "RPBE", "as_run": ["Our DFT code strained the relaxed crystal, in RPBE."], "in_general": "The cell is strained slightly along each independent direction, its atoms are relaxed, and the elastic constants are read from the stresses, in the ground state's own method and magnetic order. The moduli are Hill's means for a dense polycrystal at 0 K. They say how a perfect crystal gives at first, and nothing of when it yields or breaks. Our DFT code, VASP or ABINIT gives the forces and stresses, and our own scripts fit the constants to them. Outside our DFT code they also relax the atoms, and they correct VASP's stress for its cutoff."}, "notes": ["Our DFT code strained the relaxed crystal, in RPBE."], "structure": {"origin_choice": 2, "cell": {"a": 5.742, "c": 13.243}, "sites": [["Ba", "4a", 0, 0.25, 0.125], ["Mo", "4b", 0, 0.25, 0.625], ["O", "16f", 0.1119, 0.0163, 0.7]], "relaxed_in": "RPBE", "starting_structure": "a measured one from the Crystallography Open Database"}, "values": {"bulk_modulus_in_GPa": 46, "shear_modulus_in_GPa": 19, "Young's_modulus_in_GPa": 50}, "notes_on_the_results": {"notes": ["Elastic constants in GPa (atoms relaxed under strains of about 1%, x along a and y in the plane of a and b): C₁₁ = 75.0, C₁₂ = 35.7, C₁₃ = 32.1, C₃₃ = 63.6, C₄₄ = 19.9, C₆₆ = 20.1, C₁₆ = −6.9.", "A polycrystal, by Hill's mean: bulk modulus 45.7 GPa, shear modulus 19.0 GPa, Young's modulus 50.1 GPa, Poisson's ratio 0.32."]}, "run_times": {"this_calculation": ["Our DFT code, RPBE relaxation in a fixed cell for the elastic constants, 3 runs (12 atoms, 75 k-points): from 7 s (3 steps) to 29 s (6 steps) on 4 vCPUs (AMD EPYC), summing to 64 s.", "Our DFT code, RPBE relaxation in a fixed cell for the elastic constants, 2 runs (12 atoms, 75 k-points): 10 s (7 steps) and 29 s (6 steps) on 16 vCPUs (AMD EPYC).", "Together these used 15 vCPU-minutes."]}}